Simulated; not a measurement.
{"material": "amorphous Bi₂₈Te₇₂ oxide", "family": "optical oxide films and glasses", "design": {"base": "Te", "second": "Bi", "second_percent": 28, "third": null, "third_percent": 0, "fourth": null, "fourth_percent": 0}, "nominal_atomic_percent": {"Bi": 9.79, "O": 65.03, "Te": 25.17}, "method": "One cell of this glass, which learned potentials quenched from the melt and DFT then relaxed. One cell's values scatter about the glass's. Springs kept the hot anions from pairing. So fast a quench leaves more disorder than a real glass has, and the composition may really crystallise or unmix. VASP then calculated the cells in r²SCAN+rVV10 at one k-point, without spin. A cell counts as relaxed if no force is over 0.15 eV/Å. A learned potential proposes how the ions follow a strain or a field, and directions in which it slides are pinned. That can leave one cell's modulus a fifth too high. The moduli are Voigt's averages, an upper bound. Neighbours are counted within 1.32 times the cation's usual distance to its three nearest anions, and their means are over the cations. The mean bond length averages each kind of bond's median. The formation energy is from the elements' crystals and molecules, whose runs had their own cutoff and k-meshes, with no correction. The electrons' responses are plain r²SCAN's. ε∞ and the Born charges are from our DFT code, by perturbation theory on a 3×3×3 mesh, and the ions' part of κ from its r²SCAN+rVV10 forces at one k-point. For the charges and the ions' part, our DFT code first relaxed each cell's atoms and volume again, in r²SCAN+rVV10. ε∞, the other values and any relaxed structure shown are of the cells as VASP had relaxed them. The spectrum is VASP's, of independent electrons on a 2×2×2 mesh, with the empty bands raised by HSE06's shift. Tauc's line is fitted where α is 30,000 to 200,000 per cm, and no gap is given where it ends well below the cells' lowest transitions. The index is at 633 nm, from our DFT code's ε∞, with that spectrum's dispersion.", "check_against_measurements": {"summary": "Against measurements on dense films and bulk glasses of oxides and oxynitrides, this method's mean error, and its root-mean-square error in a change, were: density 1% low and 5% (45 cases); Young's modulus 18% low and 21% (29 cases); index 1% high and 3% (34 cases); dielectric constant κ 3% low and 37% (76 cases); Tauc gap 13% low and 23% (31 cases, and 1 with no value). Over amorphous materials of all sorts, they were 1% high and 2% for 50 bond lengths, and 1% high and 13% for 53 coordination numbers. No formation energy or thermal conductivity was compared. Those cases had ε∞, the Born charges and the forces from VASP, so the index and κ with our DFT code's haven't been compared with measurements.", "properties": {"density": {"bar": "met", "least_change_taken_as_resolved": "12%"}, "Young's modulus": {"bar": "missed, with an error in a change of 21% (23% among films), against a bar of 11% and 64% for predicting no change", "least_change_taken_as_resolved": "26%"}, "refractive index": {"bar": "missed, with an error in a change of 4.1% among films, against a bar of 3.5% and 19% for predicting no change", "least_change_taken_as_resolved": "7%"}, "dielectric constant κ": {"bar": "missed, with an error in a change of 37% (45% among films), against a bar of 15% and 90% for predicting no change", "least_change_taken_as_resolved": "57%"}, "Tauc gap": {"bar": "missed, with an error in a change of 23%, against a bar of 9% and 39% for predicting no change", "least_change_taken_as_resolved": "26%"}, "mean bond length": {"bar": "missed, with an error in a change of 2.7% among films, against a bar of 2% and 22% for predicting no change", "least_change_taken_as_resolved": "4%"}, "mean coordination number": {"bar": "missed, with an error in a change of 13% (15% among films), against a bar of 10% and 69% for predicting no change", "least_change_taken_as_resolved": "17%"}}}, "atoms_in_the_cell": {"Bi": 10, "O": 67, "Te": 26}, "density_g_per_cm3": 6.198, "youngs_modulus_gpa": null, "mean_coordination": 4.417, "mean_bond_length_angstrom": 2.1, "formation_energy_ev_per_atom": -1.173, "static_dielectric_constant": 21.942, "refractive_index": 2.198, "tauc_gap_ev": 3.526, "bulk_modulus_gpa": null, "shear_modulus_gpa": null, "electronic_dielectric_constant": 4.544, "hse06_gap_between_levels_at_gamma_ev": 3.787, "failures": [], "structure_from_the_learned_potential": {"cubic_cell_side_angstrom": 11.847, "positions_angstrom": {"Bi": [[8.976, 0.962, 1.122], [2.206, 4.676, 10.127], [7.877, 4.421, 3.152], [10.113, 9.877, 11.199], [3.021, 8.936, 4.14], [6.307, 10.129, 11.676], [8.325, 3.283, 6.512], [9.636, 3.203, 10.091], [11.472, 6.922, 4.525], [4.033, 0.97, 9.803]], "O": [[8.297, 5.115, 10.403], [2.932, 6.746, 10.157], [1.442, 5.608, 0.084], [10.804, 1.898, 2.342], [1.057, 9.995, 0.869], [11.587, 2.212, 9.018], [0.575, 4.992, 8.185], [10.444, 11.141, 1.278], [0.685, 6.159, 2.419], [5.862, 0.093, 10.539], [5.432, 11.449, 1.579], [8.211, 2.509, 8.6], [10.647, 1.067, 11.071], [10.047, 8.982, 5.144], [6.982, 9.714, 9.502], [8.137, 0.102, 3.001], [0.623, 0.817, 6.709], [10.727, 5.547, 11.687], [3.885, 1.405, 3.174], [3.412, 11.368, 11.369], [2.174, 2.743, 8.044], [2.736, 2.925, 5.233], [3.013, 4.984, 6.554], [2.118, 3.688, 1.967], [0.586, 4.769, 4.869], [8.773, 4.205, 1.152], [7.83, 1.876, 10.937], [9.51, 6.883, 2.958], [5.801, 1.614, 8.553], [4.598, 8.731, 10.828], [6.753, 2.552, 2.834], [0.908, 8.624, 3.123], [0.195, 7.411, 6.888], [7.694, 10.226, 5.9], [5.003, 6.693, 4.413], [5.977, 8.476, 7.11], [7.3, 8.209, 3.94], [10.136, 8.447, 0.929], [7.288, 1.477, 5.542], [9.968, 1.679, 6.821], [5.332, 4.077, 5.718], [6.356, 5.858, 2.126], [0.674, 11.149, 10.111], [1.209, 1.329, 3.67], [5.714, 6.304, 10.13], [7.397, 8.307, 1.43], [4.869, 10.209, 5.107], [9.983, 4.205, 8.031], [1.259, 9.098, 8.584], [6.905, 4.994, 7.93], [8.362, 10.966, 11.742], [1.051, 0.788, 0.92], [3.878, 1.799, 0.561], [3.943, 4.273, 11.603], [10.098, 5.988, 6.173], [9.048, 8.785, 7.847], [8.906, 8.04, 10.498], [10.622, 0.354, 4.57], [7.444, 5.606, 5.338], [4.34, 4.316, 8.673], [2.95, 7.833, 1.335], [2.095, 6.935, 5.09], [2.087, 9.368, 6.025], [9.41, 3.206, 4.368], [3.284, 11.02, 8.82], [2.459, 10.945, 3.702], [0.539, 3.284, 11.391]], "Te": [[4.271, 7.028, 11.462], [7.678, 8.048, 9.061], [10.762, 0.03, 6.446], [11.114, 2.277, 4.124], [3.622, 0.038, 1.457], [0.655, 1.283, 10.863], [8.897, 5.896, 0.21], [5.912, 7.541, 2.811], [0.372, 2.906, 7.4], [2.222, 10.013, 10.076], [6.662, 0.916, 3.85], [3.923, 3.493, 1.491], [0.309, 4.529, 1.142], [2.734, 0.823, 4.612], [1.048, 7.859, 1.338], [1.988, 7.921, 7.239], [8.486, 8.405, 5.951], [3.884, 3.242, 6.905], [2.424, 5.04, 4.654], [6.107, 4.515, 9.558], [5.873, 10.287, 6.663], [7.362, 0.859, 9.38], [0.331, 11.265, 2.096], [10.767, 6.002, 7.934], [5.789, 5.929, 6.102], [8.992, 8.657, 2.504]]}}, "structure_relaxed_by_dft": {"cubic_cell_side_angstrom": 12.019, "positions_angstrom": {"Bi": [[9.154, 0.999, 1.104], [2.219, 4.755, 10.259], [8.148, 4.589, 3.212], [10.211, 10.015, 11.412], [3.014, 9.077, 4.159], [6.404, 10.313, 11.841], [8.491, 3.267, 6.604], [9.744, 3.265, 10.211], [11.675, 7.025, 4.655], [4.08, 0.958, 9.983]], "O": [[8.527, 5.211, 10.54], [3.0, 6.822, 10.275], [1.476, 5.692, 0.063], [10.915, 1.981, 2.375], [1.036, 10.148, 0.899], [11.782, 2.328, 9.163], [0.548, 5.084, 8.324], [10.605, 11.325, 1.313], [0.709, 6.263, 2.417], [5.944, 0.129, 10.715], [5.443, 11.613, 1.554], [8.28, 2.582, 8.766], [10.822, 1.124, 11.238], [10.113, 8.922, 5.263], [7.131, 9.926, 9.672], [8.249, 0.314, 3.033], [0.601, 0.946, 6.816], [10.924, 5.584, 11.889], [3.884, 1.451, 3.131], [3.476, 11.497, 11.538], [2.17, 2.861, 8.119], [2.756, 2.999, 5.298], [3.035, 5.063, 6.63], [2.184, 3.77, 1.928], [0.63, 4.898, 4.955], [8.895, 4.266, 1.111], [7.955, 1.893, 11.11], [9.698, 6.94, 2.969], [5.86, 1.742, 8.797], [4.742, 8.78, 11.018], [6.891, 2.785, 3.006], [0.92, 8.751, 3.166], [0.234, 7.52, 6.982], [7.779, 10.214, 5.954], [5.153, 6.677, 4.453], [6.099, 8.598, 7.346], [7.46, 8.147, 4.025], [10.261, 8.595, 0.98], [7.403, 1.523, 5.625], [10.023, 1.6, 7.058], [5.327, 4.123, 5.807], [6.552, 5.911, 2.196], [0.736, 11.335, 10.259], [1.216, 1.359, 3.698], [5.738, 6.31, 10.28], [7.52, 8.415, 1.519], [4.959, 10.121, 5.226], [10.112, 4.291, 8.157], [1.327, 9.291, 8.647], [6.929, 5.03, 8.031], [8.471, 11.143, 11.98], [1.019, 0.801, 0.906], [3.878, 1.79, 0.524], [3.95, 4.25, 11.693], [10.334, 6.014, 6.247], [9.087, 8.819, 7.961], [9.001, 8.239, 10.663], [10.804, 0.503, 4.669], [7.553, 5.47, 5.397], [4.357, 4.357, 8.799], [2.964, 7.956, 1.401], [2.157, 7.044, 5.153], [2.014, 9.504, 6.029], [9.584, 3.21, 4.502], [3.358, 11.16, 8.98], [2.546, 11.137, 3.734], [0.582, 3.328, 11.576]], "Te": [[4.343, 7.077, 11.569], [7.743, 8.223, 9.253], [10.959, 0.097, 6.52], [11.304, 2.375, 4.126], [3.647, 0.033, 1.428], [0.643, 1.356, 11.044], [9.079, 5.931, 0.188], [6.056, 7.575, 2.887], [0.359, 3.005, 7.536], [2.234, 10.183, 10.189], [6.787, 1.103, 3.896], [3.954, 3.504, 1.419], [0.349, 4.634, 1.136], [2.764, 0.871, 4.583], [1.085, 7.971, 1.394], [2.002, 8.105, 7.292], [8.542, 8.403, 6.069], [3.855, 3.306, 6.958], [2.462, 5.15, 4.731], [6.103, 4.536, 9.628], [5.982, 10.353, 6.74], [7.428, 0.941, 9.546], [0.331, 11.436, 2.077], [10.919, 6.062, 8.029], [5.911, 5.918, 6.14], [9.135, 8.704, 2.563]]}}, "notes_on_the_results": {"why_null": "Values of youngs_modulus_gpa, bulk_modulus_gpa and shear_modulus_gpa that aren't known to be sound are left out."}, "run_times": ["r²SCAN response to a field in our DFT code, 8 runs (100 to 103 atoms): 35 to 46 s each on one H100.", "r²SCAN+rVV10 relaxation in our DFT code, 4 runs (100 to 103 atoms): 116 to 216 s each on 8 vCPUs (AMD EPYC, Intel Xeon).", "r²SCAN+rVV10 force constants in our DFT code, along moves proposed by the learned potential PET-MAD-S 1.6, 4 runs (100 to 103 atoms): 193 to 664 s each on 8 vCPUs (AMD EPYC, Intel Xeon)."]}